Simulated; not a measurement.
{"title": "Diffusion of Ag through θ-TaN, by Ta vacancies", "series": ["Ag in conducting nitrides, on a metal's site", "Guests in θ-TaN, on the Ta site"], "method": "Plane-wave PAW DFT in our DFT code, in a neutral periodic cell of the ideal crystal, of fixed size, at 0 K, with no zero-point energy or spin–orbit coupling. The learned potential PET-OMat-S 1.0 proposed starting structures, and gives none of the values. r²SCAN relaxed them with quicker settings: a 2×2×2 k-mesh, a smearing of 0.2 eV, coarser grids, larger cores for a host's late metals, and plane waves that fade out around 390 eV. r²SCAN's energies are single points at those structures, on a 6×6×6 mesh (interpolated from a coarser one) with that cutoff at 510 eV and a search for lower electronic and magnetic states, and are extrapolated from a smearing of 0.1 eV to none. PBEsol, RPBE and optB86b-vdW gave single points on the coarse mesh, with spin only where r²SCAN has moments and with those structures stretched to each one's own lattice, and take r²SCAN's correction for the mesh. Tantalum has 13 valence electrons. ", "search": "The potential found 12 forms and tried 66 paths between them. r²SCAN then made 10 relaxations, screened the saddles that could matter by single points, and made 5 climbing-image elastic bands, from bent starts. No saddle's vibrations were calculated. The search allows one vacancy, within 5.2 Å of the guest, and at most one host atom on a wrong site, so it leaves out clusters of vacancies. This is diffusion through the perfect lattice, while in a real film grain boundaries are often much faster.", "definitions": "The migration barrier is the highest saddle of the lowest path found on which the guest can travel without end, over the defect's lowest form. The pair has to travel as a whole, so the vacancy must also get round the guest, or leave it and come back. A binding energy is positive where the two attract. The activation energies are the highest saddle over the lone guest on its site, with and without the cost of making the vacancy, and hold at low temperature while few guests are paired. But where a vacancy costs less than the binding energy, most guests on these sites are paired in equilibrium, so the one with equilibrium vacancies counts from the pair, and equals the migration barrier. Clusters aren't allowed for. A guest that prefers another sort of site has to pay that difference too. A removed host atom goes to a reservoir at either of two limits. Each is where the host meets that pure element (body-centred cubic Ta; N₂ gas) or, if that comes first, where the other element's vacancies cost nothing. Each method has its own limits, which are named as in r²SCAN. These are outer bounds, which ignore antisites, the host's other compounds and any that the guest would form. A relaxation volume is by how much the defect would swell the crystal at a fixed shape (which the bulk modulus also assumes), and directions are on the conventional cell's three axes.", "known_errors": "Against measurements, the main method's activation energies with equilibrium vacancies, taken at a pure element's chemical potential or midway between the two and not at these records' narrower limits, were 51% off on average (2.25 eV, and at worst 101% too high, for Mo in MoSi₂) for 10 cases in TiC, ZrC, NbC, NiAl, MoSi₂, TiSi₂, CoSi₂ and TiN, and 9 were too high. That misses our mark for the values. The other functionals erred alike. The cell's size and the search's limits explain a part. The rest, which wasn't tested, is probably that real samples are off stoichiometry, and diffuse by clusters of defects or along boundaries. So diffusion in a real film may be many decades faster. The barrier wasn't checked apart from the other terms. In tests, a final mesh 1.6 times as dense moved 9 barriers by 0.01 eV on average (0.4% of their size, and 0.03 eV at most), and 21 vacancies' formation energies by 0.03 eV on average (1.4% of their size, and 0.13 eV at most). Cells of twice the size moved 14 barriers by 0.09 eV on average (3.0% of their size, and 0.39 eV at most), and 12 vacancies' formation energies by 0.07 eV on average (2.3% of their size, and 0.29 eV at most). VASP in our DFT code's place moved 7 barriers by 0.01 eV on average (0.3% of their size, and 0.02 eV at most), and 4 vacancies' formation energies by 0.01 eV on average (0.3% of their size, and 0.02 eV at most). The search can miss a lower path or form. Of 53 routes that a test searched again, twice as hard and with other potentials, 4 ended with a saddle or a resting form over 0.1 eV lower, and 2 with one that much higher, by up to 23% of the barrier. Binding energies are less sure in proportion. The denser mesh moved 7 of them by 0.03 eV on average (9% of their size, and 0.06 eV at most), and the larger cells moved 10 by 0.04 eV (10%, and 0.14 eV at most).", "host": {"name": "θ-TaN", "structure": "WC type", "space_group": "P-6m2 (187)", "r²SCAN lattice constants, Å": [2.936, 2.936, 2.885], "r²SCAN bulk modulus, GPa": 357, "supercell": "128 sites, at least 11.54 Å from their images", "formation energy, eV per atom": {"r²SCAN": -1.33, "PBEsol": -1.33, "RPBE": -0.94, "optB86b-vdW": -1.33}, "r²SCAN mean Bader charges, e": {"Ta": 1.66, "N": -1.66}, "r²SCAN chemical potentials, in eV from the pure elements'": {"Ta-rich": {"Ta": 0.0, "N": -2.65}, "N-rich": {"Ta": -2.65, "N": 0.0}}}, "values": {"migration barrier, eV": {"r²SCAN": 3.24, "PBEsol": 3.14, "RPBE": 3.1, "optB86b-vdW": 3.08}, "vacancy's formation energy, eV": {"against pure Ta": {"r²SCAN": 3.66, "PBEsol": 3.68, "RPBE": 3.01, "optB86b-vdW": 3.66}, "Ta-rich": {"r²SCAN": 3.66, "PBEsol": 3.68, "RPBE": 3.01, "optB86b-vdW": 3.66}, "N-rich": {"r²SCAN": 1.0, "PBEsol": 1.01, "RPBE": 1.12, "optB86b-vdW": 0.99}}, "activation energy with equilibrium vacancies, eV": {"Ta-rich": {"r²SCAN": 6.12, "PBEsol": 6.2, "RPBE": 5.42, "optB86b-vdW": 6.1}, "N-rich": {"r²SCAN": 3.46, "PBEsol": 3.53, "RPBE": 3.53, "optB86b-vdW": 3.43}}, "binding energy of the lowest pair, eV": {"r²SCAN": 0.78, "PBEsol": 0.61, "RPBE": 0.69, "optB86b-vdW": 0.64}, "activation energy at a fixed concentration of vacancies, eV": {"r²SCAN": 2.46, "PBEsol": 2.52, "RPBE": 2.41, "optB86b-vdW": 2.44}, "r²SCAN binding energy of a pair 5.09 Å apart, partly with the quicker settings, eV": -0.08, "the path's highest hop that moves the guest": {"in which": "the guest moves 2.88 Å", "its top over the lowest pair, eV": {"r²SCAN": 1.61, "PBEsol": 1.71, "RPBE": 1.56, "optB86b-vdW": 1.67}}, "directions": "That barrier is for travel within the (0 0 1) plane or any equivalent. A vacancy that goes further than 5.2 Å from the guest wasn't tried, and might open more directions at that barrier.", "migration barrier in all three dimensions (an upper bound), eV": {"r²SCAN": 4.62, "PBEsol": 4.44, "RPBE": 4.26, "optB86b-vdW": 4.39}, "agreement": "r²SCAN, PBEsol, RPBE and optB86b-vdW put the migration barrier from 3.08 to 3.24 eV, a spread of 5% of r²SCAN's value."}, "rates": {"about": "Each is log₁₀ of a rate in s⁻¹, as ν exp(−E/kT) with that functional's energy. ν is 3.2 THz, the frequency in a sine-shaped well of the limiting hop's r²SCAN height, length and mass. That leaves out the entropy and the number of equivalent hops, which can add two or more decades, and an error of 0.1 eV is 0.75 decades at 400 °C.", "one pair's passages over the highest saddle": {"100 °C": {"r²SCAN": -31.2, "PBEsol": -29.9, "RPBE": -29.4, "optB86b-vdW": -29.1}, "400 °C": {"r²SCAN": -11.7, "PBEsol": -11.0, "RPBE": -10.7, "optB86b-vdW": -10.5}, "800 °C": {"r²SCAN": -2.7, "PBEsol": -2.2, "RPBE": -2.1, "optB86b-vdW": -2.0}}}, "the lowest form, in r²SCAN": {"form": "The guest is on a site of Ta, 0.03 Å from its centre. Empty site: Ta (2.9 Å from the guest).", "guest's nearest atoms' distances, Å": {"N": [2.34, 2.34, 2.38, 2.38, 2.41, 2.41], "Ta": [2.81, 2.83, 2.83, 2.93, 2.94, 2.95, 2.96]}, "guest's Bader charge, e": 0.35, "guest's Bader volume, Å³": 14.1, "guest's moment, μB": 0.0, "relaxation volume, Å³": -2.0, "atoms around the guest (x y z from it, Å)": "N 1.56 -0.80 1.56; N 1.56 -0.80 -1.56; N -1.60 -0.90 1.51; N -1.60 -0.90 -1.51; N -0.01 1.87 1.52; N -0.01 1.87 -1.52; Ta 2.81 -0.07 0.00; Ta -0.01 0.03 2.83; Ta -0.01 0.03 -2.83; Ta -1.47 -2.53 0.00; Ta -2.94 -0.02 0.00; Ta 1.44 2.57 0.00; Ta -1.45 2.58 0.00"}, "the highest saddle, in r²SCAN": {"on a hop in which": "an atom of Ta moves 2.91 Å", "that atom's nearest atoms' distances, Å": {"N": [2.0, 2.0, 2.32, 2.33, 2.49, 2.5], "Ag": [2.5]}, "guest's nearest atoms' distances, Å": {"N": [2.17, 2.17, 2.45, 2.45, 2.48, 2.49], "Ta": [2.5, 2.68, 2.69]}, "guest's Bader charge, e": 0.22, "guest's Bader volume, Å³": 12.8, "guest's moment, μB": 0.0, "relaxation volume, Å³": -1.8, "atoms around the guest (x y z from it, Å)": "N 0.01 1.52 -1.55; N 0.01 1.52 1.55; N -1.47 -1.29 -1.47; N -1.47 -1.29 1.47; N 1.51 -1.31 -1.47; N 1.51 -1.32 1.47; Ta 0.15 -2.50 0.01; Ta -1.47 2.24 0.00; Ta 1.49 2.24 0.00; Ta -2.82 -0.45 0.00; Ta 0.01 -0.38 -2.84; Ta 0.01 -0.39 2.84; Ta 2.86 -0.45 0.00; N -2.91 1.31 1.43; N -2.91 1.31 -1.43"}, "path": {"about": "Energies here are r²SCAN's with the quicker settings, over form A, which is the lowest with the final ones. These hops can be repeated without end, and each round advances the guest by 2.54 Å along [1 -1 0] on average.", "forms": {"A": {"energy, eV": 0.0, "form": "The guest is on a site of Ta, 0.03 Å from its centre. Empty site: Ta (2.9 Å from the guest)."}}, "hops": [{"from": "A", "to": "A", "in which": "an atom of Ta moves 2.91 Å", "top, eV": 3.21}, {"from": "A", "to": "A", "in which": "an atom of Ta moves 2.66 Å", "top, eV": 3.05}, {"from": "A", "to": "A", "in which": "the guest moves 2.88 Å", "top, eV": 1.61}]}, "run_times": ["r²SCAN relaxation of the perfect supercell, in our DFT code (128 atoms): 56 s on 16 vCPUs (AMD EPYC).", "r²SCAN single points at the full cutoff, on the fine mesh with a search for lower electronic states, and on the coarse mesh, in our DFT code, 8 runs (127 to 128 atoms): 532 to 5,064 s each on 16 vCPUs (AMD EPYC).", "single points in PBEsol, RPBE, optB86b-vdW, in our DFT code, 4 runs (127 to 128 atoms): 117 to 7,793 s each on 8 vCPUs (AMD EPYC).", "relaxations of a reference crystal or molecule in each functional, in our DFT code, 8 runs (1 to 4 atoms): 5 to 23 s each on 8 vCPUs (AMD EPYC).", "a search for forms and paths with the learned potential PET-OMat-S 1.0, which only proposes structures (127 atoms): 828 s on 8 vCPUs (AMD EPYC).", "a stretch of the search for the lowest path, which is many r²SCAN relaxations and elastic bands, in our DFT code, 2 runs (127 atoms): 77 to 2,927 s each on 16 vCPUs (AMD EPYC).", "single points in HSE06, in our DFT code (127 atoms): 162 s on one H200.", "a search for single sites' forms with the learned potential PET-OMat-S 1.0, which only proposes structures, 2 runs (127 to 128 atoms): 86 to 508 s each on 4 vCPUs (AMD EPYC).", "r²SCAN relaxations of one site, in our DFT code, 2 runs (127 to 128 atoms): 92 to 99 s each on 8 vCPUs (AMD EPYC, Intel Xeon)."]}